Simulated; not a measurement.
{"formula": "SrGa2Sb2", "space_group": "R-3m", "property": "electric field gradients and quadrupole couplings", "method": {"name": "r²SCAN+rVV10", "program": "dft", "known_error": "In our tests on 74 crystals, 83 quadrupole couplings of various elements lay typically 10% from the measured ones, and within 25% four times in five, though small ones can be far off."}, "notes": ["The gradients are for atoms at rest. Vzz is the tensor's principal value of largest size. A coupling is the size of eQVzz/h, for the isotope's tabulated quadrupole moment Q (Stone, IAEA, INDC(NDS)-0833, 2021).", "Spin–orbit coupling is left out, which can move the gradients at and beside Sb. In our tests it moved some heavy elements' by next to nothing, and Bi's in Bi₂Se₃ by over half."], "caution": "Some of these results are doubtful; see the notes after them.", "structure": {"cell": {"a": 4.351, "c": 26.609}, "sites": [["Sr", "3a", 0, 0, 0], ["Ga", "6c", 0, 0, 0.4544], ["Sb", "6c", 0, 0, 0.2505]], "relaxed_in": "r²SCAN+rVV10", "starting_structure": "a calculated one, made by putting other elements into a structure from the Materials Project or the Crystallography Open Database and relaxing it with the learned potential PET-OMat"}, "values": {"sites": {"Sr": {"Vzz_1e21_V_per_m2": 0.99, "asymmetry": 0.0, "isotope": "87Sr", "quadrupole_coupling_size_MHz": 7.33, "highest_NQR_line_MHz": 1.22}, "Ga": {"Vzz_1e21_V_per_m2": -5.63, "asymmetry": 0.0, "isotope": "69Ga", "quadrupole_coupling_size_MHz": 23.3, "highest_NQR_line_MHz": 11.6}, "Sb": {"Vzz_1e21_V_per_m2": -13.7, "asymmetry": 0.0, "Vzz_axis": "along c", "isotope": "121Sb", "quadrupole_coupling_size_MHz": 179, "highest_NQR_line_MHz": 53.8}}}, "ground_state": {"method": "r²SCAN+rVV10", "program": "dft", "energy_above_hull_meV_per_atom": 12, "magnetic_order": "none"}, "notes_on_the_results": {"notes": ["By Löwdin's projections, Sb's p orbital along the axis of Vzz holds 1.33 electrons, and the two across it 1.14 each on average. These counts move charge from anions to cations, so they compare only between sites with like neighbours, and to about 0.03 electron. In our tests an imbalance of under 0.2 electron followed the gradient poorly.", "At Sr and Ga, a coarser mesh of k-points may change the gradient by up to a quarter, or by 0.04 × 10²¹ V/m² where it is small.", "The remaining notes are on the crystal's structure and ground state.", "The crystal lies 12 meV per atom above another structure of this formula, one built by analogy with a form of SrGa₂As₂, in space group P2/m.", "The ground state's bands, in r²SCAN+rVV10, touch or overlap only slightly, and that functional can close a real gap."]}, "run_times": {"this_property": ["r²SCAN+rVV10 single point with electric field gradients (5 atoms, 3,200 k-points): 11 s on 16 vCPUs (AMD EPYC).", "r²SCAN+rVV10 single point with electric field gradients (5 atoms, 1,350 k-points): 17 s on 4 vCPUs (AMD EPYC).", "r²SCAN+rVV10 single point (5 atoms, 722 k-points): 23 s on 4 vCPUs (AMD EPYC).", "Together these used 5.6 vCPU-minutes."]}}